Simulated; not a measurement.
{"formula": "Y6As3P2Se", "space_group": "C2/m", "property": "Bader charges", "method": {"name": "r²SCAN, with Bader's analysis of the density", "program": "our DFT code", "known_error": "In our tests on over 100 crystals, our DFT code's and VASP's mean charges of an element differed by 0.01 e in the median, and by about 0.3 e at most, in perchlorates, where our DFT code's match a calculation with all the electrons."}, "notes": ["A Bader charge is not an oxidation state: in a salt it's usually smaller, and in an alloy it also counts how the atoms share the space.", "Our own script averages the atoms' charges, and gives any maximum of the density on a bond between two like atoms of a non-metal or metalloid to those atoms.", "Electrons between the atoms, as in an electride, count as an atom's unless the density has a maximum there."], "structure": {"cell": {"a": 17.757, "b": 4.076, "c": 8.157, "beta": 103.22}, "sites": [["Y", "4i", 0.1688, 0, 0.08], ["Y", "4i", 0.1702, 0, 0.5902], ["Y", "4i", 0.4977, 0, 0.241], ["As", "2a", 0, 0, 0], ["As", "4i", 0.3354, 0, 0.6663], ["P", "4i", 0.3337, 0, 0.1677], ["Se", "2c", 0, 0, 0.5]], "relaxed_in": "r²SCAN", "starting_structure": "a calculated one from the Alexandria database"}, "values": {"mean_charges_e": {"Y": 1.83, "As": -1.86, "P": -1.94, "Se": -1.49}, "mean_basin_volumes_Å3": {"Y": 15.4, "As": 33.1, "P": 31.8, "Se": 31.8}}, "ground_state": {"method": "r²SCAN", "program": "our DFT code", "energy_above_hull_meV_per_atom": 9, "magnetic_order": "none"}, "run_times": {"this_property": ["Our DFT code, r²SCAN single point with Bader charges (12 atoms, 288 k-points): 14 s on 16 vCPUs (AMD EPYC)."]}}